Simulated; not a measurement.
{"series": "V on W in 2H-WS₂", "what_changes": "the dopant's concentration, and with it the shape of its ordered array", "about": "These values are gathered from the members' own records, and the series may have further members that aren't given here. A pair of members is compared in the methods that have both. The methods disagree on it if two put it in opposite orders, each by more than any stated margin, and it's otherwise too close to tell if one is within that margin. Signs are counted likewise. A percentage is null where the mean size is within the margin. Agreement between methods doesn't show that they're right.", "quantities": [{"quantity": "free electrons for each dopant, with holes negative", "methods_and_checks": ["Plane-wave PAW calculations in VASP 6.6.1 (our patched build) of ordered supercells with the undoped lattice, on r²SCAN's structures (with rVV10 in a layered host), with no spin–orbit coupling. Our own script unfolds their bands onto the host's."], "members": [{"member": "2% of the W sites (3.7×10²⁰ cm⁻³)", "r²SCAN": -1.0, "TASK": -1.0, "LAK": -1.0}, {"member": "3.12% of the W sites (5.7×10²⁰ cm⁻³)", "HSE06": -1.0, "r²SCAN": -1.0, "TASK": -1.0, "LAK": -1.0}, {"member": "4.17% of the W sites (7.7×10²⁰ cm⁻³)", "HSE06": -1.0, "r²SCAN": -1.0, "TASK": -1.0, "LAK": -1.0}, {"member": "12.5% of the W sites (2.3×10²¹ cm⁻³)", "note": "In HSE06 it has a moment. ", "HSE06": -1.0, "r²SCAN": -1.0, "TASK": -1.0, "LAK": -1.0}], "agreement": {"margin": 0.15, "all methods": {"on_each_member's_sign": {"agree": 4, "disagree": 0}, "on_each_pair's_order": {"agree": 0, "disagree": 0, "too_close_to_tell": 6}}, "TASK against r²SCAN": {"on_each_member's_sign": {"agree": 4, "disagree": 0}, "on_each_pair's_order": {"agree": 0, "disagree": 0, "too_close_to_tell": 6}, "mean_difference": 0.0, "mean_absolute_difference_as_percent_of_the_mean_size": 0.0, "mean_absolute_difference_in_changes_between_members_as_percent_of_their_mean_size": null}, "LAK against r²SCAN": {"on_each_member's_sign": {"agree": 4, "disagree": 0}, "on_each_pair's_order": {"agree": 0, "disagree": 0, "too_close_to_tell": 6}, "mean_difference": 0.0, "mean_absolute_difference_as_percent_of_the_mean_size": 0.0, "mean_absolute_difference_in_changes_between_members_as_percent_of_their_mean_size": null}, "HSE06 against r²SCAN": {"on_each_member's_sign": {"agree": 3, "disagree": 0}, "on_each_pair's_order": {"agree": 0, "disagree": 0, "too_close_to_tell": 3}, "mean_difference": 0.0, "mean_absolute_difference_as_percent_of_the_mean_size": 0.0, "mean_absolute_difference_in_changes_between_members_as_percent_of_their_mean_size": null}}}, {"quantity": "the change in the gap between the host's band edges, at the undoped lattice, in eV", "methods_and_checks": ["Plane-wave PAW calculations in VASP 6.6.1 (our patched build) of ordered supercells with the undoped lattice, on r²SCAN's structures (with rVV10 in a layered host), with no spin–orbit coupling. Our own script unfolds their bands onto the host's. None of these functionals has the carriers' dynamical screening, which narrows a real doped crystal's gap, and only the hybrid has part of their exchange. The gap's narrowing by carriers missed our check: for Si in β-Ga₂O₃ and Zn in GaAs, HSE06 gave only about 12% of that inferred from measurements, and the meta-GGAs about 5%. For 11 isovalent dopants in tetrahedral hosts and In₂O₃, HSE06's change of gap, with the lattice free, always had the measured sign, and a median error of 0.02 eV, or 18% (15 to 34% in the meta-GGAs). It missed our check on the differences between one host's dopants. The array's shape matters. For 147 dopants in two shapes of cell, scaled to one concentration, r²SCAN's change of gap differed by a median of 0.012 eV (28% of it), and for one in ten by over 0.04 eV, or more than its own size. The edges are the host's own, at Γ and at 0.53 of the way from Γ to K, and each is the mean of any states that the dopant splits, at one k-point of the cell. Its own states, a split-off one or another valley may lie further into the gap."], "members": [{"member": "2% of the W sites (3.7×10²⁰ cm⁻³)", "r²SCAN": -0.031, "TASK": -0.04, "LAK": -0.035}, {"member": "3.12% of the W sites (5.7×10²⁰ cm⁻³)", "HSE06": -0.094, "r²SCAN": -0.042, "TASK": -0.054, "LAK": -0.048}, {"member": "4.17% of the W sites (7.7×10²⁰ cm⁻³)", "HSE06": -0.092, "r²SCAN": -0.054, "TASK": -0.072, "LAK": -0.061}, {"member": "12.5% of the W sites (2.3×10²¹ cm⁻³)", "note": "In HSE06 it has a moment. ", "HSE06": -0.264, "r²SCAN": -0.133, "TASK": -0.177, "LAK": -0.149}], "agreement": {"margin": 0.01, "all methods": {"on_each_member's_sign": {"agree": 4, "disagree": 0}, "on_each_pair's_order": {"agree": 5, "disagree": 0, "too_close_to_tell": 1}}, "TASK against r²SCAN": {"on_each_member's_sign": {"agree": 4, "disagree": 0}, "on_each_pair's_order": {"agree": 6, "disagree": 0}, "mean_difference": -0.0207, "mean_absolute_difference_as_percent_of_the_mean_size": 31.9, "mean_absolute_difference_in_changes_between_members_as_percent_of_their_mean_size": 34.9}, "LAK against r²SCAN": {"on_each_member's_sign": {"agree": 4, "disagree": 0}, "on_each_pair's_order": {"agree": 6, "disagree": 0}, "mean_difference": -0.00825, "mean_absolute_difference_as_percent_of_the_mean_size": 12.7, "mean_absolute_difference_in_changes_between_members_as_percent_of_their_mean_size": 11.6}, "HSE06 against r²SCAN": {"on_each_member's_sign": {"agree": 3, "disagree": 0}, "on_each_pair's_order": {"agree": 2, "disagree": 0, "too_close_to_tell": 1}, "mean_difference": -0.0737, "mean_absolute_difference_as_percent_of_the_mean_size": 96.5, "mean_absolute_difference_in_changes_between_members_as_percent_of_their_mean_size": 102.2}}}, {"quantity": "the change in the gap once the lattice is free, in eV", "methods_and_checks": ["Plane-wave PAW calculations in VASP 6.6.1 (our patched build) of ordered supercells with the undoped lattice, on r²SCAN's structures (with rVV10 in a layered host), with no spin–orbit coupling. Our own script unfolds their bands onto the host's. None of these functionals has the carriers' dynamical screening, which narrows a real doped crystal's gap, and only the hybrid has part of their exchange. The gap's narrowing by carriers missed our check: for Si in β-Ga₂O₃ and Zn in GaAs, HSE06 gave only about 12% of that inferred from measurements, and the meta-GGAs about 5%. For 11 isovalent dopants in tetrahedral hosts and In₂O₃, HSE06's change of gap, with the lattice free, always had the measured sign, and a median error of 0.02 eV, or 18% (15 to 34% in the meta-GGAs). It missed our check on the differences between one host's dopants. The array's shape matters. For 147 dopants in two shapes of cell, scaled to one concentration, r²SCAN's change of gap differed by a median of 0.012 eV (28% of it), and for one in ten by over 0.04 eV, or more than its own size. The edges are the host's own, at Γ and at 0.53 of the way from Γ to K, and each is the mean of any states that the dopant splits, at one k-point of the cell. Its own states, a split-off one or another valley may lie further into the gap. To that is added the undoped host's change of gap, in r²SCAN+rVV10, under the strain that would free the doped cell."], "members": [{"member": "2% of the W sites (3.7×10²⁰ cm⁻³)", "r²SCAN": -0.056, "TASK": -0.065, "LAK": -0.06}, {"member": "3.12% of the W sites (5.7×10²⁰ cm⁻³)", "HSE06": -0.131, "r²SCAN": -0.079, "TASK": -0.092, "LAK": -0.085}, {"member": "4.17% of the W sites (7.7×10²⁰ cm⁻³)", "HSE06": -0.137, "r²SCAN": -0.1, "TASK": -0.118, "LAK": -0.107}, {"member": "12.5% of the W sites (2.3×10²¹ cm⁻³)", "note": "In HSE06 it has a moment. ", "HSE06": -0.34, "r²SCAN": -0.209, "TASK": -0.252, "LAK": -0.225}], "agreement": {"margin": 0.01, "all methods": {"on_each_member's_sign": {"agree": 4, "disagree": 0}, "on_each_pair's_order": {"agree": 5, "disagree": 0, "too_close_to_tell": 1}}, "TASK against r²SCAN": {"on_each_member's_sign": {"agree": 4, "disagree": 0}, "on_each_pair's_order": {"agree": 6, "disagree": 0}, "mean_difference": -0.0207, "mean_absolute_difference_as_percent_of_the_mean_size": 18.7, "mean_absolute_difference_in_changes_between_members_as_percent_of_their_mean_size": 22.3}, "LAK against r²SCAN": {"on_each_member's_sign": {"agree": 4, "disagree": 0}, "on_each_pair's_order": {"agree": 6, "disagree": 0}, "mean_difference": -0.00825, "mean_absolute_difference_as_percent_of_the_mean_size": 7.4, "mean_absolute_difference_in_changes_between_members_as_percent_of_their_mean_size": 7.7}, "HSE06 against r²SCAN": {"on_each_member's_sign": {"agree": 3, "disagree": 0}, "on_each_pair's_order": {"agree": 2, "disagree": 0, "too_close_to_tell": 1}, "mean_difference": -0.0733, "mean_absolute_difference_as_percent_of_the_mean_size": 56.7, "mean_absolute_difference_in_changes_between_members_as_percent_of_their_mean_size": 72.3}}}, {"quantity": "the Fermi level's depth into the valence band, in eV", "methods_and_checks": ["Plane-wave PAW calculations in VASP 6.6.1 (our patched build) of ordered supercells with the undoped lattice, on r²SCAN's structures (with rVV10 in a layered host), with no spin–orbit coupling. Our own script unfolds their bands onto the host's. The rise of the absorption edge, or of the Fermi level over the valence edge, missed our check: for 10 donors in oxides and GaN, HSE06's was always above the measured one, by a median of 0.24 eV, or 82%, and the meta-GGAs' by 0.23 to 0.29 eV. It had the right order in 39 of the 41 pairs of one lab's samples that differ by over 0.05 eV. Between two shapes of cell, for 120 donors and acceptors in r²SCAN, the dopant's effect on the Fermi level differed by a median of 0.006 eV (2% of its depth), and for one in ten by over 0.04 eV (9%). Its effect on the mass differed by under 4% of the mass for nine in ten. "], "members": [{"member": "2% of the W sites (3.7×10²⁰ cm⁻³)", "r²SCAN": 0.243, "TASK": 0.25, "LAK": 0.25}, {"member": "3.12% of the W sites (5.7×10²⁰ cm⁻³)", "HSE06": 0.352, "r²SCAN": 0.319, "TASK": 0.329, "LAK": 0.329}, {"member": "4.17% of the W sites (7.7×10²⁰ cm⁻³)", "HSE06": 0.44, "r²SCAN": 0.39, "TASK": 0.402, "LAK": 0.402}], "agreement": {"margin": 0.03, "all methods": {"on_each_member's_sign": {"agree": 3, "disagree": 0}, "on_each_pair's_order": {"agree": 3, "disagree": 0}}, "TASK against r²SCAN": {"on_each_member's_sign": {"agree": 3, "disagree": 0}, "on_each_pair's_order": {"agree": 3, "disagree": 0}, "mean_difference": 0.00967, "mean_absolute_difference_as_percent_of_the_mean_size": 3.0, "mean_absolute_difference_in_changes_between_members_as_percent_of_their_mean_size": 3.4}, "LAK against r²SCAN": {"on_each_member's_sign": {"agree": 3, "disagree": 0}, "on_each_pair's_order": {"agree": 3, "disagree": 0}, "mean_difference": 0.00967, "mean_absolute_difference_as_percent_of_the_mean_size": 3.0, "mean_absolute_difference_in_changes_between_members_as_percent_of_their_mean_size": 3.4}, "HSE06 against r²SCAN": {"on_each_member's_sign": {"agree": 2, "disagree": 0}, "on_each_pair's_order": {"agree": 1, "disagree": 0}, "mean_difference": 0.0415, "mean_absolute_difference_as_percent_of_the_mean_size": 11.7, "mean_absolute_difference_in_changes_between_members_as_percent_of_their_mean_size": 23.9}}}, {"quantity": "the holes' optical mass, in free electron masses", "methods_and_checks": ["Plane-wave PAW calculations in VASP 6.6.1 (our patched build) of ordered supercells with the undoped lattice, on r²SCAN's structures (with rVV10 in a layered host), with no spin–orbit coupling. Our own script unfolds their bands onto the host's. The masses missed our check against measured plasma energies: for 10 pairs of host and dopant, HSE06's median error was 32%, and the meta-GGAs' 19 to 34%. In HSE06, Mo in In₂O₃ got no mass, and counts as a miss. P in Ge was within 1%, Sn in In₂O₃ about 10% too light, C in GaAs 45% too heavy, and Nb in SrTiO₃ 65% too light. Two labs' masses for Al in ZnO themselves differ by a factor of 1.8. Between two shapes of cell, for 120 donors and acceptors in r²SCAN, the dopant's effect on the Fermi level differed by a median of 0.006 eV (2% of its depth), and for one in ten by over 0.04 eV (9%). Its effect on the mass differed by under 4% of the mass for nine in ten."], "members": [{"member": "2% of the W sites (3.7×10²⁰ cm⁻³)", "r²SCAN": 0.726, "TASK": 0.695, "LAK": 0.706}, {"member": "3.12% of the W sites (5.7×10²⁰ cm⁻³)", "HSE06": 0.683, "r²SCAN": 0.764, "TASK": 0.734, "LAK": 0.742}, {"member": "4.17% of the W sites (7.7×10²⁰ cm⁻³)", "HSE06": 0.721, "r²SCAN": 0.802, "TASK": 0.77, "LAK": 0.783}], "agreement": {"margin": 0.06, "all methods": {"on_each_member's_sign": {"agree": 3, "disagree": 0}, "on_each_pair's_order": {"agree": 1, "disagree": 0, "too_close_to_tell": 2}}, "TASK against r²SCAN": {"on_each_member's_sign": {"agree": 3, "disagree": 0}, "on_each_pair's_order": {"agree": 1, "disagree": 0, "too_close_to_tell": 2}, "mean_difference": -0.031, "mean_absolute_difference_as_percent_of_the_mean_size": 4.1, "mean_absolute_difference_in_changes_between_members_as_percent_of_their_mean_size": null}, "LAK against r²SCAN": {"on_each_member's_sign": {"agree": 3, "disagree": 0}, "on_each_pair's_order": {"agree": 1, "disagree": 0, "too_close_to_tell": 2}, "mean_difference": -0.0203, "mean_absolute_difference_as_percent_of_the_mean_size": 2.7, "mean_absolute_difference_in_changes_between_members_as_percent_of_their_mean_size": null}, "HSE06 against r²SCAN": {"on_each_member's_sign": {"agree": 2, "disagree": 0}, "on_each_pair's_order": {"agree": 0, "disagree": 0, "too_close_to_tell": 1}, "mean_difference": -0.081, "mean_absolute_difference_as_percent_of_the_mean_size": 10.3, "mean_absolute_difference_in_changes_between_members_as_percent_of_their_mean_size": null}}}, {"quantity": "the holes' optical mass over that of the undoped host's rigid bands with as many, less one, in %", "methods_and_checks": ["Plane-wave PAW calculations in VASP 6.6.1 (our patched build) of ordered supercells with the undoped lattice, on r²SCAN's structures (with rVV10 in a layered host), with no spin–orbit coupling. Our own script unfolds their bands onto the host's. Between two shapes of cell, for 120 donors and acceptors in r²SCAN, the dopant's effect on the Fermi level differed by a median of 0.006 eV (2% of its depth), and for one in ten by over 0.04 eV (9%). Its effect on the mass differed by under 4% of the mass for nine in ten."], "members": [{"member": "2% of the W sites (3.7×10²⁰ cm⁻³)", "r²SCAN": 3.0, "TASK": 2.0, "LAK": 3.0}, {"member": "3.12% of the W sites (5.7×10²⁰ cm⁻³)", "HSE06": -1.0, "r²SCAN": 3.0, "TASK": 2.0, "LAK": 3.0}, {"member": "4.17% of the W sites (7.7×10²⁰ cm⁻³)", "HSE06": 0.0, "r²SCAN": 4.0, "TASK": 4.0, "LAK": 4.0}], "agreement": {"margin": 8.0, "all methods": {"on_each_member's_sign": {"agree": 0, "disagree": 0, "too_close_to_tell": 3}, "on_each_pair's_order": {"agree": 0, "disagree": 0, "too_close_to_tell": 3}}, "TASK against r²SCAN": {"on_each_member's_sign": {"agree": 0, "disagree": 0, "too_close_to_tell": 3}, "on_each_pair's_order": {"agree": 0, "disagree": 0, "too_close_to_tell": 3}, "mean_difference": -0.667, "mean_absolute_difference_as_percent_of_the_mean_size": null, "mean_absolute_difference_in_changes_between_members_as_percent_of_their_mean_size": null}, "LAK against r²SCAN": {"on_each_member's_sign": {"agree": 0, "disagree": 0, "too_close_to_tell": 3}, "on_each_pair's_order": {"agree": 0, "disagree": 0, "too_close_to_tell": 3}, "mean_difference": 0.0, "mean_absolute_difference_as_percent_of_the_mean_size": null, "mean_absolute_difference_in_changes_between_members_as_percent_of_their_mean_size": null}, "HSE06 against r²SCAN": {"on_each_member's_sign": {"agree": 0, "disagree": 0, "too_close_to_tell": 2}, "on_each_pair's_order": {"agree": 0, "disagree": 0, "too_close_to_tell": 1}, "mean_difference": -4.0, "mean_absolute_difference_as_percent_of_the_mean_size": null, "mean_absolute_difference_in_changes_between_members_as_percent_of_their_mean_size": null}}}, {"quantity": "the lattice's mean linear strain over the dopants' density, in Å³", "methods_and_checks": ["r²SCAN+rVV10 in VASP 6.6.1 (our patched build): the stress of an ordered supercell, relaxed at the undoped lattice, over the host's stiffness. Against measured lattices, for 17 dopants in Si, Ge, diamond, GaAs, GaSb and two oxides, the median error in the strain over the dopants' density was 0.25 Å³, or 9%, with every sign right, which passed our check. In those oxides, Nb's in SrTiO₃ was 1% too large, and Sn's in In₂O₃ 37% too small. It has no layered host."], "members": [{"member": "2% of the W sites (3.7×10²⁰ cm⁻³)", "r²SCAN+rVV10": -3.21}, {"member": "3.12% of the W sites (5.7×10²⁰ cm⁻³)", "r²SCAN+rVV10": -3.02}, {"member": "4.17% of the W sites (7.7×10²⁰ cm⁻³)", "r²SCAN+rVV10": -2.75}, {"member": "12.5% of the W sites (2.3×10²¹ cm⁻³)", "note": "In HSE06 it has a moment. ", "r²SCAN+rVV10": -1.53}]}, {"quantity": "the strain across c over the dopants' density, in Å³", "methods_and_checks": ["r²SCAN+rVV10 in VASP 6.6.1 (our patched build): the stress of an ordered supercell, relaxed at the undoped lattice, over the host's stiffness. Against measured lattices, for 17 dopants in Si, Ge, diamond, GaAs, GaSb and two oxides, the median error in the strain over the dopants' density was 0.25 Å³, or 9%, with every sign right, which passed our check. In those oxides, Nb's in SrTiO₃ was 1% too large, and Sn's in In₂O₃ 37% too small. It has no layered host."], "members": [{"member": "2% of the W sites (3.7×10²⁰ cm⁻³)", "r²SCAN+rVV10": 1.56}, {"member": "3.12% of the W sites (5.7×10²⁰ cm⁻³)", "r²SCAN+rVV10": 1.53}, {"member": "4.17% of the W sites (7.7×10²⁰ cm⁻³)", "r²SCAN+rVV10": 1.43}, {"member": "12.5% of the W sites (2.3×10²¹ cm⁻³)", "note": "In HSE06 it has a moment. ", "r²SCAN+rVV10": 0.78}]}, {"quantity": "the strain along c over the dopants' density, in Å³", "methods_and_checks": ["r²SCAN+rVV10 in VASP 6.6.1 (our patched build): the stress of an ordered supercell, relaxed at the undoped lattice, over the host's stiffness. Against measured lattices, for 17 dopants in Si, Ge, diamond, GaAs, GaSb and two oxides, the median error in the strain over the dopants' density was 0.25 Å³, or 9%, with every sign right, which passed our check. In those oxides, Nb's in SrTiO₃ was 1% too large, and Sn's in In₂O₃ 37% too small. It has no layered host."], "members": [{"member": "2% of the W sites (3.7×10²⁰ cm⁻³)", "r²SCAN+rVV10": -12.76}, {"member": "3.12% of the W sites (5.7×10²⁰ cm⁻³)", "r²SCAN+rVV10": -12.1}, {"member": "4.17% of the W sites (7.7×10²⁰ cm⁻³)", "r²SCAN+rVV10": -11.12}, {"member": "12.5% of the W sites (2.3×10²¹ cm⁻³)", "note": "In HSE06 it has a moment. ", "r²SCAN+rVV10": -6.14}]}]}